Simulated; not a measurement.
{"material": "amorphous Si₅₆B₂₉Al₁₅ oxynitride with 30% N", "nominal_atomic_percent": {"Al": 5.89, "B": 11.38, "N": 18.23, "O": 42.53, "Si": 21.98}, "how_its_cells_were_made": "The learned potential PET-MAD-S 1.6 cooled 6 melts of about 102 atoms (starting temperature 3900 to 4500 K) at 110 to 120 K/ps, with its pressure corrected to DFT's, to 45% of their starting temperature, and then to 300 K in a few ps. VASP, in r²SCAN+rVV10 without spin, then relaxed each glass's atoms and volume at 0 K. Springs kept the hot anions from pairing. So fast a quench leaves more disorder than a real glass has, and the composition may really crystallise or unmix.", "caution": "Some of these results are doubtful; see the notes after them.", "cell": "Number 3 of 6. One cell's values scatter about the glass's.", "atoms_in_the_cell": {"Al": 6, "B": 12, "N": 18, "O": 42, "Si": 21}, "structure": {"method": "A learned potential's quench, last relaxed in r²SCAN+rVV10 by our DFT code.", "cubic_cell_side_angstrom": 10.597, "positions_angstrom": {"Al": [[0.8, 10.43, 5.6], [3.38, 5.47, 9.12], [7.81, 2.97, 7.52], [1.02, 4.25, 4.93], [2.84, 8.73, 1.07], [3.58, 3.06, 6.69]], "B": [[0.75, 0.36, 1.09], [1.29, 6.74, 10.57], [8.02, 3.28, 3.51], [5.9, 6.76, 8.99], [2.75, 8.41, 5.3], [1.38, 4.18, 10.48], [9.91, 7.55, 9.98], [8.28, 9.63, 2.1], [3.03, 2.64, 9.58], [9.95, 5.95, 6.21], [6.24, 3.19, 5.25], [9.9, 7.59, 1.92]], "N": [[5.32, 3.49, 0.28], [3.67, 3.58, 8.59], [10.59, 7.16, 0.49], [7.04, 2.47, 4.25], [2.37, 3.11, 0.14], [10.31, 0.88, 4.57], [2.06, 10.42, 0.92], [1.87, 5.51, 10.27], [2.89, 6.73, 7.86], [2.39, 4.42, 6.11], [8.33, 0.4, 2.64], [9.41, 7.91, 8.84], [3.95, 4.83, 1.77], [4.45, 9.68, 1.12], [4.95, 6.08, 9.86], [8.65, 1.55, 6.74], [1.89, 7.22, 5.29], [3.91, 1.4, 9.76]], "O": [[10.29, 3.42, 5.59], [3.69, 1.3, 7.1], [4.16, 6.04, 4.09], [3.37, 9.52, 8.53], [9.81, 9.54, 6.33], [7.08, 9.08, 1.75], [7.39, 10.4, 5.08], [9.21, 2.83, 3.04], [9.88, 0.02, 8.55], [7.74, 10.23, 9.96], [0.88, 1.22, 6.72], [0.36, 7.68, 2.94], [1.69, 5.32, 3.4], [2.21, 9.62, 5.09], [2.16, 7.89, 10.15], [7.65, 9.49, 7.43], [5.35, 8.18, 3.31], [6.51, 5.92, 1.43], [6.39, 6.04, 7.89], [6.31, 6.67, 5.36], [8.96, 6.57, 2.25], [10.31, 10.54, 0.32], [8.41, 4.42, 0.64], [10.39, 5.75, 4.83], [0.12, 3.78, 10.3], [7.08, 4.11, 6.15], [1.11, 8.81, 7.76], [2.87, 7.32, 2.1], [6.32, 2.58, 8.35], [0.45, 1.29, 2.05], [5.69, 0.21, 3.21], [8.82, 1.99, 10.17], [0.37, 5.99, 7.09], [4.98, 3.12, 5.59], [7.68, 4.57, 3.25], [3.85, 1.81, 1.89], [9.4, 8.91, 1.9], [8.65, 6.15, 6.44], [8.7, 4.01, 8.57], [5.63, 10.52, 8.44], [6.28, 8.05, 9.21], [4.1, 8.24, 5.56]], "Si": [[9.76, 1.27, 3.05], [6.83, 9.52, 8.82], [3.21, 5.91, 2.8], [2.42, 8.23, 8.51], [9.15, 0.44, 9.94], [8.34, 10.51, 6.37], [3.58, 0.53, 0.88], [2.01, 6.03, 6.61], [4.1, 0.34, 8.3], [5.15, 2.83, 9.35], [5.03, 7.31, 4.6], [9.14, 3.59, 10.06], [7.08, 0.77, 3.8], [3.81, 3.25, 1.18], [5.3, 5.21, 0.66], [7.08, 5.79, 6.46], [10.12, 9.13, 7.96], [7.98, 5.39, 1.87], [10.17, 1.87, 5.98], [5.61, 9.43, 2.32], [0.88, 6.72, 4.05]]}}, "density": {"method": "The volume that VASP's r²SCAN+rVV10 gave after the learned potential's quench.", "known_error": "It was 4% from the measured density (root mean square) in 45 oxide glasses and dense films.", "g_per_cm3": 2.52}, "thermal_conductivity": {"method": "Calculated by the harmonic theory of Allen and Feldman, in r²SCAN+rVV10 without spin, by our plane-wave PAW DFT code. That relaxed the cell's atoms again at its volume, to 0.003 eV/Å, and found its force constants by perturbation theory, at 500 eV and Γ. They were interpolated to 4×4×4 wavevectors, with the long-ranged forces of the Born charges. A mode's diffusivity sums its couplings to the others by the heat flux, and we gave that sum's delta function a Gaussian's standard deviation of 1.8 meV, which is four spacings of the lower half of the modes. The modes have Bose–Einstein statistics, and the structure is frozen at every temperature. Anharmonicity, the long free paths of sound waves, any electrons' heat and a film's interfaces are left out.", "known_error": "It usually reads low, and it failed its check on films. For about 55 bulk oxide glasses at room temperature, it gave a median 0.8 of the measured value, and 0.65 to 1.1 for eight in ten. About a quarter of those were measured as diffusivities, which we multiplied by our own heat capacities. For 19 oxide and nitride films the median was 0.8 too, but that range was 0.5 to 1.6, and it predicted the changes between one laboratory's films no better than assuming none. In–Zn and In–Ga–Zn oxides read 0.45 to 0.75, and no oxide of Hf or Zr could be checked. Other temperatures are nearly unchecked, and the cold values can be much lower still, as Si₃N₄'s was at 100 K.", "at_300_k_w_per_m_k": 1.0, "along_x_y_and_z_at_300_k_w_per_m_k": [1.13, 1.08, 0.789], "by_temperature_w_per_m_k": {"100 K": 0.443, "150 K": 0.651, "200 K": 0.803, "250 K": 0.916, "300 K": 1.0, "400 K": 1.12, "500 K": 1.2, "600 K": 1.24}}, "dielectric_response": {"method": "Perturbation theory in r²SCAN+rVV10 by our DFT code, on a shifted 2×2×2 mesh, with the ions' part from the harmonic modes at Γ. One soft mode can dominate that part in a cell.", "known_error": "These weren't themselves checked against measurements. In 356 oxide cells both constants were a median 2% above those of a method in VASP, whose static constant erred by about 25% against measured oxides. That one was 1.6 to 1.8 times too high for five of nine films with much La or Zr, and only 0.4 to 0.6 of the four highest measured constants, those of Nb₂O₅, SrTa₂O₆, LaLuO₃ and a bismuth borate.", "electronic_dielectric_constant": 2.77, "static_dielectric_constant": 5.35, "mean_born_charges_e": {"Al": 2.69, "B": 2.17, "N": -2.0, "O": -1.76, "Si": 3.23}}, "notes_on_the_results": {"caution": ["In this cell, as last relaxed in r²SCAN+rVV10 by our DFT code, boron has only two neighbours within 2 Å at 1 of 12 sites. The learned potential's fast quench often leaves such atoms, which a real glass needn't have. In r²SCAN+rVV10, cells with them typically have a harmonic mode at 1,800 to 2,100 cm⁻¹, which cells without them lack."]}, "run_times": ["r²SCAN+rVV10 relaxation, perturbation theory with a field and Allen–Feldman sums in our DFT code (99 atoms): 362 s on 16 vCPUs (AMD EPYC)."]}